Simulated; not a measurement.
{"formula": "Li4IrO5", "space_group": "I4/m", "property": "magnetic ground state among collinear orders", "method": {"name": "r²SCAN", "program": "dft", "known_error": "On insulators without a U in our tests, it told rightly whether a magnet has a net moment or is an antiferromagnet in 124 of 135, missed measured ordered moments by 0.4 μB on average, and gave an order to 9 of 22 that really have none. Its competing phases and elements may have used any of our builds. Put on one zero, their energies agreed within 0.13 meV per atom in nine of ten, but about one magnetic run in fifty ended in another state."}, "notes": ["The moments are spins alone, and a site's is that within a sphere whose radius is about 0.4 of its atom's shortest bond. That holds only a third to three quarters of a 4d or 5d ion's spin.", "A label such as O2 counts that element's sites, in the structure's order.", "The values with spin–orbit coupling rest on a further run, with no atom moved and the spins started along c. All the others leave it out.", "With spin–orbit coupling a gap in r²SCAN is usually too narrow, so it needn't be nearer the real one than the gap without.", "The magnetic orders were compared without spin–orbit coupling, which is strong on Ir, and can change which is lowest."], "caution": "Some of these results are doubtful; see the notes after them.", "structure": {"cell": {"a": 6.617, "c": 3.938}, "sites": [["Li", "8h", 0.1874, 0.394, 0], ["Ir", "2a", 0, 0, 0], ["O", "2b", 0, 0, 0.5], ["O", "8h", 0.0885, 0.7242, 0]], "relaxed_in": "r²SCAN", "starting_structure": "a calculated one from the Open Quantum Materials Database"}, "values": {"magnetic_order": "antiferromagnetic", "kind_of_order_is_decided_in_this_method": true, "net_moment_μB_per_formula_unit": 0.0, "site_moments_μB": {"Ir": [1.01, -1.01], "O2": [0.24, -0.24]}, "with_spin_orbit": {"sizes_of_spin_moments_μB": {"Ir": 0.92, "O": {"from": 0.02, "to": 0.22}}}, "without_it_on_the_same_k_points": {"sizes_of_spin_moments_μB": {"Ir": 1.01, "O": {"from": 0.02, "to": 0.24}}}, "list_of_orders": [{"order": "spins opposed in all of the Ir–Ir pairs at 3.98 Å, half at 5.07 Å and all at 6.59 Å", "energy_meV_per_magnetic_atom": -114}, {"order": "the ground state's order (spins opposed in all of the Ir–Ir pairs at 3.98 Å, half at 5.07 Å and none at 6.59 Å)", "energy_meV_per_magnetic_atom": -114}, {"order": "spins opposed in all of the Ir–Ir pairs at 3.98 Å, half at 5.07 Å and half at 6.59 Å", "energy_meV_per_magnetic_atom": -113}, {"order": "spins opposed in none of the Ir–Ir pairs at 3.98 Å, all at 5.07 Å and none at 6.59 Å", "energy_meV_per_magnetic_atom": -40}, {"order": "parallel spins", "energy_meV_per_magnetic_atom": 0}]}, "ground_state": {"method": "r²SCAN", "program": "dft", "energy_above_hull_meV_per_atom": 54}, "notes_on_the_results": {"notes": ["By their coarse meshes of k-points, the list's energies can be several meV off.", "The crystal lies 54 meV per atom above another structure of this formula, one built by analogy with a form of Li₄MoO₅, in space group P-1.", "Spins are opposed in all of the Ir–Ir pairs at 3.94 Å and in half at 5.08 Å. The spins form (001) layers 2.0 Å apart, two up and two down. The pairs that O bridges at over 140° are Ir–O–Ir at 3.94 Å (180°), all opposed.", "This is the lowest state found from seven collinear starts. The list's distances and energies, per Ir, are from rougher runs with fewer k-points, on the structure relaxed from parallel spins. With the two compared states relaxed and with the full k-points, this state lies 122 meV per Ir below parallel spins. The list leaves out further states, from −20 up. In the list, the state at 0 is a metal.", "By our own fit to the orders' energies, the couplings compete. So a non-collinear order, which this search leaves out, may be lower.", "In its magnetic order, a distortion shifts atoms by up to 0.01 Å, which is averaged out in the structure that is given.", "Without a U, the gap in r²SCAN of a compound with moments on an open d shell can be several times too narrow."]}}